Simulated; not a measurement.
{"formula": "MgPd3", "space_group": "Fm-3m", "property": "orbital make-up of the electronic states", "method": {"name": "r²SCAN, with Löwdin's projections of the states", "program": "our DFT code", "known_error": "In our tests on 61 crystals, our DFT code and VASP agreed within 0.05 eV on a centre and 1 point on a share nine times in ten, but another choice of orbitals often changes a share by 10 to 60% of itself, and typically moves a centre by 0.1 eV, or by 0.3 for an early metal's d and 0.7 for a metal's p."}, "notes": ["Our DFT code projects the states on free atoms' orbitals, made orthogonal by Löwdin's method, and our own script averages over energy, so counts and shares are approximate.", "A shell's centre is the mean energy of the middle 80% of its filled states, over all its element's atoms, and its marks are the means around their 10% and 90% points. Its count includes its share of the bonds, so a formally empty shell has one too.", "Energies are from the Fermi level, and states are counted down to −12 eV. A shell may have gaps between its marks, so its centre is a mean and needn't be a level. Weight in a distant band can pull a mark far out, and the centre too.", "Densities of states are of both spins, and are converged to about 5%, except beside narrow peaks and in dips. Those at the Fermi level are averaged over about 0.1 eV, so beside a steep edge they take in its tail.", "The rest of the states lies in shells that aren't named, such as most elements' outer s, or in no orbital, as between the atoms. Most metals' empty p shells aren't projected on, so their neighbours' counts and shares take in part of that weight."], "caution": "The crystal's structure or ground state is in some doubt; see the notes after the results.", "values": {"filled_shells": {"Pd 4d": {"electrons_per_atom": 9.5, "centre_eV": -2.4, "lower_mark_eV": -4.1, "upper_mark_eV": -0.6}}, "states_at_the_fermi_level_per_eV_per_atom": 0.27, "mean_states_per_eV_per_atom_in_ranges_from_the_fermi_level": {"−1.5 to 0 eV": 1.5, "−0.3 to 0 eV": 0.34, "0 to 0.3 eV": 0.38, "0 to 1.5 eV": 0.3}, "shares_at_the_fermi_level_percent": {"Pd 4d": 63, "the rest": 37}, "states_at_the_fermi_level_per_eV_per_atom_of_its_element": {"Pd 4d": 0.22}}, "structure": {"cell": {"a": 6.26}, "sites": [["Mg", "4a", 0, 0, 0], ["Pd", "4b", 0.5, 0.5, 0.5], ["Pd", "8c", 0.25, 0.25, 0.25]], "relaxed_in": "r²SCAN", "starting_structure": "a calculated one from the Alexandria database"}, "ground_state": {"method": "r²SCAN", "program": "our DFT code", "energy_above_hull_meV_per_atom": 43, "magnetic_order": "none"}, "notes_on_the_results": {"notes": ["Within 1.5 eV of the Fermi level the density of states, per eV and atom and averaged over about 0.1 eV, is highest (2.52) at −0.65 eV. It stays above half of that from −1.18 to −0.33 eV. Within 1.5 eV of the Fermi level it is lowest (0.17) at −0.05 eV.", "The remaining notes are on the crystal's structure and ground state.", "The crystal lies 43 meV per atom above another structure of this formula, one from the Materials Project in space group I4/mmm."]}, "run_times": {"this_property": ["Our DFT code, r²SCAN single point with density of states (4 atoms, 10×10×10 k-mesh, 18×18×18 k-mesh for the density of states): 6 s on 4 vCPUs (AMD EPYC)."]}}